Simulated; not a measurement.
{"formula": "TiRuAs", "space_group": "Ima2", "property": "orbital make-up of the electronic states", "method": {"name": "r²SCAN, with Löwdin's projections of the states", "program": "our DFT code", "known_error": "In our tests on 61 crystals, our DFT code and VASP agreed within 0.05 eV on a centre and 1 point on a share nine times in ten, but another choice of orbitals often changes a share by 10 to 60% of itself, and typically moves a centre by 0.1 eV, or by 0.3 for an early metal's d and 0.7 for a metal's p."}, "notes": ["Our DFT code projects the states on free atoms' orbitals, made orthogonal by Löwdin's method, and our own script averages over energy, so counts and shares are approximate.", "A shell's centre is the mean energy of the middle 80% of its filled states, over all its element's atoms, and its marks are the means around their 10% and 90% points. Its count includes its share of the bonds, so a formally empty shell has one too.", "Energies are from the Fermi level, and states are counted down to −12 eV, or −17 for Ti 3d, As 4s and As 4p. A shell may have gaps between its marks, so its centre is a mean and needn't be a level. Weight in a distant band can pull a mark far out, and the centre too.", "Densities of states are of both spins, and are converged to about 5%, except beside narrow peaks and in dips. Those at the Fermi level are averaged over about 0.1 eV, so beside a steep edge they take in its tail.", "The rest of the states lies in shells that aren't named, such as most elements' outer s, or in no orbital, as between the atoms. Most metals' empty p shells aren't projected on, so their neighbours' counts and shares take in part of that weight.", "The remaining notes are on the crystal's structure and ground state.", "r²SCAN can give a metal moments that are too large, or that the real one lacks, and can choose the wrong order."], "caution": "The crystal's structure or ground state is in some doubt; see the notes after the results.", "values": {"filled_shells": {"Ti 3d": {"electrons_per_atom": 2.9, "centre_eV": -2.47, "lower_mark_eV": -6.1, "upper_mark_eV": -0.3}, "Ru 4d": {"electrons_per_atom": 7.3, "centre_eV": -2.98, "lower_mark_eV": -5.7, "upper_mark_eV": -1.0}, "As 4s": {"electrons_per_atom": 1.5, "centre_eV": -12.82, "lower_mark_eV": -13.5, "upper_mark_eV": -9.8}, "As 4p": {"electrons_per_atom": 3.7, "centre_eV": -5.13, "lower_mark_eV": -6.9, "upper_mark_eV": -2.2}}, "states_at_the_fermi_level_per_eV_per_atom": 0.5, "mean_states_per_eV_per_atom_in_ranges_from_the_fermi_level": {"−1.5 to 0 eV": 0.52, "−0.3 to 0 eV": 0.62, "0 to 0.3 eV": 0.58, "0 to 1.5 eV": 1.02}, "shares_at_the_fermi_level_percent": {"Ti 3d": 55, "Ru 4d": 33, "As 4p": 6, "As 4s": 1, "the rest": 5}, "states_at_the_fermi_level_per_eV_per_atom_of_its_element": {"Ti 3d": 0.83, "Ru 4d": 0.49, "As 4s": 0.012, "As 4p": 0.095}}, "structure": {"cell": {"a": 7.355, "b": 11.182, "c": 6.49}, "sites": [["Ti", "4b", 0.25, 0.0005, 0], ["Ti", "4b", 0.25, 0.1951, 0.3762], ["Ti", "4b", 0.25, 0.7185, 0.8573], ["Ru", "4a", 0, 0, 0.331], ["Ru", "8c", 0.0404, 0.1236, 0.7052], ["As", "4b", 0.25, 0.536, 0.0847], ["As", "8c", 0.0029, 0.1669, 0.0796]], "relaxed_in": "r²SCAN", "starting_structure": "a calculated one from the Materials Project"}, "ground_state": {"method": "r²SCAN", "program": "our DFT code", "energy_above_hull_meV_per_atom": 20, "magnetic_order": "ferromagnetic", "kind_of_order_is_decided_in_this_method": false}, "notes_on_the_results": {"notes": ["Within 1.5 eV of the Fermi level the density of states, per eV and atom and averaged over about 0.1 eV, is highest (1.44) at +1.45 eV. Within 1.5 eV of the Fermi level it is lowest (0.37) at −0.65 eV.", "The remaining notes are on the crystal's structure and ground state.", "The magnetic order is undecided, since the lowest states are too close to rank with confidence."]}, "run_times": {"this_property": ["Our DFT code, r²SCAN single point with density of states (18 atoms, 7×7×7 k-mesh, 12×12×12 k-mesh for the density of states, spin-polarised): 4.5 min on 16 vCPUs (AMD EPYC)."]}}